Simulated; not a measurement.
{"formula": "Cr5Al8", "space_group": "R3m", "property": "surface energy and work function", "of": {"face": "(0 2 -2 1)", "terminations": ["Al, with 2 Cr at 0.45 Å beneath it as cut", "Cr, with CrAl2 at 0.35 Å beneath it as cut"]}, "method": {"name": "r²SCAN on a slab", "program": "dft", "known_error": "In our r²SCAN tests on four faces of Fe and Ni, work functions were 0.25 to 1.0 eV too low, and Fe's mean surface energy matched measurement; other magnets' are untested."}, "notes": ["The slab was started in the crystal's magnetic order, and no other was tried at the face.", "The surface stress is rough: in our test on one face of a metal, it went from 0.8 to 1.9 N/m with the mesh and the thickness.", "The moments are sizes, for each element's outermost atoms, however deep those lie. Each is within a sphere whose radius is about 0.4 of its atom's shortest bond, so a change in that bond at the face changes the value by that alone.", "The cut isn't flat, but goes round some atoms.", "The slab's two sides differ, so its energy and stress are their means, and any pair of numbers is in the order of the terminations.", "The slab is bare and stoichiometric. A learned potential (PET-OMat) chose its cut and starting positions, from which r²SCAN relaxed it, with its middle held. A reconstruction may have been missed, and no other thickness was tried.", "The remaining notes are on the crystal's structure and ground state.", "r²SCAN puts the magnetic metals Cr, Fe and Co too low in energy beside many of their compounds, so one that has been made can seem unstable, most of all where that element is among its competing phases.", "r²SCAN can give a metal moments that are too large, or that the real one lacks, and can choose the wrong order.", "r²SCAN's large moments on Cr made several metals' volumes over 5% too large in our tests."], "values": {"mean_surface_energy_J_per_m2": 1.62, "work_function_eV": [4.46, 4.08], "mean_tensile_surface_stress_averaged_over_directions_N_per_m": 0.9, "outer_atoms_move_out_from_slab_middle_A": [{"Al": 0.16}, {"Cr": -0.11}], "moment_within_spheres_of_topmost_atoms_μB": [{"Cr": 3.54}, {"Cr": 3.66}], "their_moment_within_spheres_in_the_crystal_μB": [{"Cr": 2.71}, {"Cr": 2.86}]}, "structure": {"cell": {"a": 13, "c": 7.945}, "sites": [["Cr", "3a", 0, 0, 0], ["Cr", "9b", 0.074, 0.926, 0.7441], ["Cr", "9b", 0.1172, 0.8828, 0.0646], ["Cr", "9b", 0.2186, 0.7814, 0.5845], ["Al", "3a", 0, 0, 0.4977], ["Al", "9b", 0.1169, 0.8831, 0.4292], ["Al", "9b", 0.2157, 0.7843, 0.244], ["Al", "9b", 0.2527, 0.7473, 0.9033], ["Al", "18c", 0.0074, 0.3786, 0.4702]], "relaxed_in": "r²SCAN", "starting_structure": "a measured one from the Crystallography Open Database", "slab": {"atoms": 78, "thickness_A": 13.8, "surface_cell": {"a": 9.19, "b": 9.19, "gamma": 89.9}}}, "ground_state": {"method": "r²SCAN", "program": "dft", "energy_above_hull_meV_per_atom": 165, "magnetic_order": "ferrimagnetic"}, "notes_on_the_results": {"notes": ["The cut breaks 23.7 Al–Al (2.69 to 3.06 Å), 23.7 Cr–Al (2.62 to 3.31 Å) and 5.9 Cr–Cr (2.65 to 2.86 Å) bonds per nm², for the two new faces together.", "Another cut of this face gives 1.65 J/m², as the mean of its two sides."]}, "run_times": {"this_property": ["The learned potential PET-OMat, first guess at the structure, which DFT may not use (26 atoms): 9 s on 4 vCPUs (AMD EPYC).", "The learned potential PET-OMat, screening and relaxations of candidate slabs, 4 runs: from 74 s (at most 96 atoms, 1 face) to 3.0 min (at most 193 atoms, 6 faces) on 16 vCPUs (AMD EPYC), summing to 8.3 min.", "r²SCAN relaxation in a fixed cell, 4 runs (spin-polarised, cell with vacuum): from 27 min (52 atoms, 25 k-points, 7 steps) to 39 min (52 atoms, 25 k-points, 10 steps) on 16 vCPUs (AMD EPYC), summing to 2.4 h.", "r²SCAN relaxation in a fixed cell (52 atoms, 25 k-points, spin-polarised, cell with vacuum, 8 steps): 51 min on 32 vCPUs (AMD EPYC).", "r²SCAN single point, 8 runs (spin-polarised): from 2.9 min (26 atoms, 540 k-points) to 18 min (78 atoms, 36 k-points, cell with vacuum) on 16 vCPUs, summing to 78 min.", "r²SCAN relaxation in a fixed cell, with its SCF unconverged (52 atoms, 25 k-points, spin-polarised, cell with vacuum): 25 min on 16 vCPUs (Intel Xeon).", "Together these used 95 vCPU-hours.", "These runs were for 5 cuts of its faces together."]}}